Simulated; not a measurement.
{"formula": "Ba8SbAs3Br4", "space_group": "R-3m", "property": "orbital make-up of the electronic states", "method": {"name": "r²SCAN+rVV10, with Löwdin's projections of the states", "program": "our DFT code", "known_error": "In our tests on 61 crystals, our DFT code and VASP agreed within 0.05 eV on a centre and 1 point on a share nine times in ten, but another choice of orbitals often changes a share by 10 to 60% of itself, and typically moves a centre by 0.1 eV, or by 0.3 for an early metal's d and 0.7 for a metal's p."}, "notes": ["Our DFT code projects the states on free atoms' orbitals, made orthogonal by Löwdin's method, and our own script averages over energy, so counts and shares are approximate.", "A shell's centre is the mean energy of the middle 80% of its filled states, over all its element's atoms, and its marks are the means around their 10% and 90% points. Its count includes its share of the bonds, so a formally empty shell has one too.", "Energies are from the valence-band top, and states are counted down to −17 eV. A shell may have gaps between its marks, so its centre is a mean and needn't be a level. Weight in a distant band can pull a mark far out, and the centre too.", "The shares of the highest filled and the lowest empty state are means over any states that are degenerate with them. Those within 0.3 eV can differ, since a flatter band nearby can outweigh that state.", "The rest of the states lies in shells that aren't named, such as most elements' outer s, or in no orbital, as between the atoms. Most metals' empty p shells aren't projected on, so their neighbours' counts and shares take in part of that weight.", "The empty d shell of Ba is projected on for the shares, and not for the counts.", "The d shell of Ba is wide enough to take in part of the neighbours' states, so its weight in the filled states can be too high.", "These states are calculated without spin–orbit coupling, which would split Ba 5p, Br 4p and Sb 5p.", "The remaining notes are on the crystal's structure and ground state.", "The gap in r²SCAN+rVV10 is typically 20 to 30% too narrow, by our tests.", "With spin–orbit coupling a gap in r²SCAN+rVV10 is usually too narrow, so it needn't be nearer the real one than the gap without."], "values": {"filled_shells": {"Ba 5p": {"electrons_per_atom": 6.0, "centre_eV": -13.07, "lower_mark_eV": -13.3, "upper_mark_eV": -12.9}, "Sb 5s": {"electrons_per_atom": 1.8, "centre_eV": -7.21, "lower_mark_eV": -8.1, "upper_mark_eV": -7.2}, "Sb 5p": {"electrons_per_atom": 5.0, "centre_eV": -0.39, "lower_mark_eV": -1.3, "upper_mark_eV": -0.1}, "As 4s": {"electrons_per_atom": 1.8, "centre_eV": -8.41, "lower_mark_eV": -9.6, "upper_mark_eV": -8.4}, "As 4p": {"electrons_per_atom": 5.0, "centre_eV": -0.47, "lower_mark_eV": -1.0, "upper_mark_eV": -0.2}, "Br 4p": {"electrons_per_atom": 5.8, "centre_eV": -4.29, "lower_mark_eV": -4.6, "upper_mark_eV": -4.1}}, "shares_within_0.3_eV_of_the_valence_band_top_percent": {"As 4p": 47, "Ba 5d": 27, "Sb 5p": 21, "Br 4p": 1, "the rest": 3}, "shares_within_0.3_eV_of_the_conduction_band_bottom_percent": {"Ba 5d": 94, "As 4p": 1, "Br 4p": 1, "the rest": 3}, "shares_of_the_highest_filled_state_percent": {"Sb 5p": 42, "As 4p": 27, "Ba 5d": 26, "Br 4p": 3, "the rest": 3}, "shares_of_the_lowest_empty_state_percent": {"Ba 5d": 97, "the rest": 3}}, "structure": {"cell": {"a": 9.641, "c": 23.248}, "sites": [["Ba", "6c", 0, 0, 0.2597], ["Ba", "18h", 0.1622, 0.8378, 0.5918], ["Sb", "3a", 0, 0, 0], ["As", "9e", 0.5, 0, 0], ["Br", "3b", 0, 0, 0.5], ["Br", "9d", 0.5, 0, 0.5]], "relaxed_in": "r²SCAN+rVV10", "starting_structure": "a calculated one from the Alexandria database"}, "ground_state": {"method": "r²SCAN+rVV10", "program": "our DFT code", "energy_above_hull_meV_per_atom": 14, "magnetic_order": "none"}, "notes_on_the_results": {"notes": ["The highest energy at which Ba 5p holds most of the states is −12.92 eV, and the next band begins 4.40 eV above that."]}, "run_times": {"this_property": ["Our DFT code, r²SCAN+rVV10 single point with density of states, 2 runs (16 atoms, 4×4×4 k-mesh, 7×7×7 k-mesh for the density of states): 53 to 58 s each on 16 vCPUs (Intel Xeon).", "Of these, the runs added for the analysis of the shells (methods run: r²SCAN+rVV10) used 15 vCPU-minutes.", "Of these, the runs added for the analysis of the band edges (methods run: r²SCAN+rVV10) used 14 vCPU-minutes.", "A calculation may also rest on runs that weren't added for it."]}}